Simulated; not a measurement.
{"title": "Diffusion of W through Mo₂C, by Mo vacancies", "series": ["Guests in Mo₂C, on the Mo site", "W in conducting carbides, on a metal's site"], "method": "Plane-wave PAW DFT in our DFT code, in a neutral periodic cell of the ideal crystal, of fixed size, at 0 K, with no zero-point energy or spin–orbit coupling. The learned potential PET-OMat-S 1.0 proposed starting structures, and gives none of the values. r²SCAN relaxed them with quicker settings: a 2×2×2 k-mesh, a smearing of 0.2 eV, coarser grids, larger cores for a host's late metals, and plane waves that fade out around 390 eV. r²SCAN's energies are single points at those structures, on a 6×6×5 mesh (interpolated from a coarser one) with that cutoff at 450 eV and a search for lower electronic and magnetic states, and are extrapolated from a smearing of 0.1 eV to none. PBEsol, RPBE and optB86b-vdW gave single points on the coarse mesh, with spin only where r²SCAN has moments and with those structures stretched to each one's own lattice, and take r²SCAN's correction for the mesh. HSE06 did likewise at r²SCAN's lattice, for r²SCAN's lowest form and highest saddle alone, though a hybrid on so coarse a mesh is unreliable in a conductor.", "search": "The potential found 56 forms and tried 174 paths between them. r²SCAN then made 25 relaxations, screened the saddles that could matter by single points, and made 20 climbing-image elastic bands, from bent starts. No saddle's vibrations were calculated. The search allows one vacancy, within 5.6 Å of the guest, and at most one host atom on a wrong site, so it leaves out clusters of vacancies. This is diffusion through the perfect lattice, while in a real film grain boundaries are often much faster.", "definitions": "The migration barrier is the highest saddle of the lowest path found on which the guest can travel without end, over the defect's lowest form. The pair has to travel as a whole, so the vacancy must also get round the guest, or leave it and come back. A binding energy is positive where the two attract. The activation energies are the highest saddle over the lone guest on its site, with and without the cost of making the vacancy, and hold at low temperature while few guests are paired. But where a vacancy costs less than the binding energy, most guests on these sites are paired in equilibrium, so the one with equilibrium vacancies counts from the pair, and equals the migration barrier. Clusters aren't allowed for. A guest that prefers another sort of site has to pay that difference too. A removed host atom goes to a reservoir at either of two limits. Each is where the host meets that pure element (body-centred cubic Mo; diamond) or, if that comes first, where the other element's vacancies cost nothing. Each method has its own limits, which are named as in r²SCAN. These are outer bounds, which ignore antisites, the host's other compounds and any that the guest would form. A relaxation volume is by how much the defect would swell the crystal at a fixed shape (which the bulk modulus also assumes), and directions are on the conventional cell's three axes.", "known_errors": "Against measurements, the main method's activation energies with equilibrium vacancies, taken at a pure element's chemical potential or midway between the two and not at these records' narrower limits, were 51% off on average (2.25 eV, and at worst 101% too high, for Mo in MoSi₂) for 10 cases in TiC, ZrC, NbC, NiAl, MoSi₂, TiSi₂, CoSi₂ and TiN, and 9 were too high. That misses our mark for the values. The other functionals erred alike. The cell's size and the search's limits explain a part. The rest, which wasn't tested, is probably that real samples are off stoichiometry, and diffuse by clusters of defects or along boundaries. So diffusion in a real film may be many decades faster. The barrier wasn't checked apart from the other terms. In tests, a final mesh 1.6 times as dense moved 9 barriers by 0.01 eV on average (0.4% of their size, and 0.03 eV at most), and 21 vacancies' formation energies by 0.03 eV on average (1.4% of their size, and 0.13 eV at most). Cells of twice the size moved 14 barriers by 0.09 eV on average (3.0% of their size, and 0.39 eV at most), and 12 vacancies' formation energies by 0.07 eV on average (2.3% of their size, and 0.29 eV at most). VASP in our DFT code's place moved 7 barriers by 0.01 eV on average (0.3% of their size, and 0.02 eV at most), and 4 vacancies' formation energies by 0.01 eV on average (0.3% of their size, and 0.02 eV at most). The search can miss a lower path or form. Of 53 routes that a test searched again, twice as hard and with other potentials, 4 ended with a saddle or a resting form over 0.1 eV lower, and 2 with one that much higher, by up to 23% of the barrier. Binding energies are less sure in proportion. The denser mesh moved 7 of them by 0.03 eV on average (9% of their size, and 0.06 eV at most), and the larger cells moved 10 by 0.04 eV (10%, and 0.14 eV at most).", "host": {"name": "Mo₂C", "structure": "anti-α-PbO₂ type", "space_group": "Pbcn (60)", "r²SCAN lattice constants, Å": [4.725, 6.052, 5.209], "r²SCAN bulk modulus, GPa": 308, "supercell": "144 sites, at least 12.05 Å from their images", "formation energy, eV per atom": {"r²SCAN": -0.17, "PBEsol": -0.2, "RPBE": -0.18, "optB86b-vdW": -0.19}, "r²SCAN mean Bader charges, e": {"Mo": 0.8, "C": -1.61}, "r²SCAN chemical potentials, in eV from the pure elements'": {"Mo-rich": {"Mo": 0.0, "C": -0.51}, "C-rich": {"Mo": -0.25, "C": 0.0}}}, "values": {"migration barrier, eV": {"r²SCAN": 2.71, "PBEsol": 2.83, "RPBE": 2.68, "optB86b-vdW": 2.71, "HSE06": 2.76}, "vacancy's formation energy, eV": {"against pure Mo": {"r²SCAN": 2.52, "PBEsol": 2.93, "RPBE": 2.46, "optB86b-vdW": 2.77}, "Mo-rich": {"r²SCAN": 2.52, "PBEsol": 2.93, "RPBE": 2.46, "optB86b-vdW": 2.77}, "C-rich": {"r²SCAN": 2.27, "PBEsol": 2.63, "RPBE": 2.19, "optB86b-vdW": 2.49}}, "activation energy with equilibrium vacancies, eV": {"Mo-rich": {"r²SCAN": 5.18, "PBEsol": 5.7, "RPBE": 5.08, "optB86b-vdW": 5.43}, "C-rich": {"r²SCAN": 4.92, "PBEsol": 5.4, "RPBE": 4.81, "optB86b-vdW": 5.15}}, "binding energy of the lowest pair, eV": {"r²SCAN": 0.05, "PBEsol": 0.05, "RPBE": 0.05, "optB86b-vdW": 0.05}, "activation energy at a fixed concentration of vacancies, eV": {"r²SCAN": 2.65, "PBEsol": 2.77, "RPBE": 2.62, "optB86b-vdW": 2.66}, "r²SCAN binding energy of a pair 5.58 Å apart, partly with the quicker settings, eV": 0.0, "the path's highest hop that moves the guest": {"in which": "the guest moves 2.91 Å", "its top over the lowest pair, eV": {"r²SCAN": 2.71, "PBEsol": 2.83, "RPBE": 2.68, "optB86b-vdW": 2.71, "HSE06": 2.76}}, "directions": "That barrier is for travel within the (0 1 0) plane or any equivalent. A vacancy that goes further than 5.6 Å from the guest wasn't tried, and might open more directions at that barrier.", "migration barrier in all three dimensions (an upper bound), eV": {"r²SCAN": 3.17, "PBEsol": 3.11, "RPBE": 3.15, "optB86b-vdW": 2.97}, "agreement": "r²SCAN, PBEsol, RPBE and optB86b-vdW put the migration barrier from 2.68 to 2.83 eV, a spread of 6% of r²SCAN's value."}, "rates": {"about": "Each is log₁₀ of a rate in s⁻¹, as ν exp(−E/kT) with that functional's energy. ν is 2.9 THz, the frequency in a sine-shaped well of the limiting hop's r²SCAN height, length and mass. That leaves out the entropy and the number of equivalent hops, which can add two or more decades, and an error of 0.1 eV is 0.75 decades at 400 °C.", "one pair's passages over the highest saddle": {"100 °C": {"r²SCAN": -24.1, "PBEsol": -25.7, "RPBE": -23.7, "optB86b-vdW": -24.2}, "400 °C": {"r²SCAN": -7.8, "PBEsol": -8.7, "RPBE": -7.6, "optB86b-vdW": -7.8}, "800 °C": {"r²SCAN": -0.3, "PBEsol": -0.8, "RPBE": -0.1, "optB86b-vdW": -0.3}}}, "the lowest form, in r²SCAN": {"form": "The guest is on a site of Mo, 0.07 Å from its centre. Empty site: Mo (2.9 Å from the guest).", "guest's nearest atoms' distances, Å": {"C": [2.07, 2.09, 2.14]}, "guest's Bader charge, e": 0.89, "guest's Bader volume, Å³": 14.8, "guest's moment, μB": 0.0, "relaxation volume, Å³": -4.2, "atoms around the guest (x y z from it, Å)": "C -1.17 0.01 1.71; C -1.20 1.48 -0.85; C 1.19 -1.55 -0.88; Mo -2.28 -1.56 0.83; Mo 2.37 1.44 0.82; Mo -2.33 0.03 -1.77; Mo 0.10 1.37 2.61; Mo 2.38 -0.03 -1.78; Mo 0.00 2.97 -0.03; Mo 0.07 1.43 -2.61; Mo 2.42 -1.57 0.82; Mo 0.01 -3.05 0.00; Mo 0.01 -1.58 -2.61; Mo 0.02 -1.60 2.61"}, "the highest saddle, in r²SCAN": {"on a hop in which": "the guest moves 2.91 Å", "guest's nearest atoms' distances, Å": {"C": [2.06, 2.08, 2.67], "Mo": [2.54, 2.6]}, "guest's Bader charge, e": 0.97, "guest's Bader volume, Å³": 15.4, "guest's moment, μB": 0.0, "relaxation volume, Å³": -2.1, "atoms around the guest (x y z from it, Å)": "C 0.39 -1.09 -1.71; C -1.83 0.42 0.89; Mo -0.91 -1.24 2.02; Mo 1.65 2.02 0.09; C 0.43 -2.47 0.93; C 2.65 0.34 0.87; Mo -0.74 -2.61 -0.78; Mo -0.80 1.99 1.84; Mo 1.48 0.47 -2.57; Mo 1.52 0.44 2.59; C -1.96 1.87 -1.66; Mo -3.10 -1.07 0.05"}, "path": {"about": "Energies here are r²SCAN's with the quicker settings, over form A, which is the lowest with the final ones. These hops can be repeated without end, and each round advances the guest by 2.36 Å along [1 0 0] on average.", "forms": {"A": {"energy, eV": 0.0, "form": "The guest is on a site of Mo, 0.07 Å from its centre. Empty site: Mo (2.9 Å from the guest)."}, "B": {"energy, eV": 0.01, "form": "The guest is on a site of Mo, 0.05 Å from its centre. Empty site: Mo (3.1 Å from the guest)."}, "C": {"energy, eV": 0.03, "form": "The guest is on a site of Mo, 0.09 Å from its centre. Empty site: Mo (3.0 Å from the guest)."}, "D": {"energy, eV": 0.05, "form": "The guest is on a site of Mo, 0.01 Å from its centre. Empty site: Mo (4.7 Å from the guest)."}, "E": {"energy, eV": 0.05, "form": "The guest is on a site of Mo, 0.06 Å from its centre. Empty site: Mo (2.9 Å from the guest)."}, "F": {"energy, eV": 0.03, "form": "The guest is on a site of Mo, 0.04 Å from its centre. Empty site: Mo (2.9 Å from the guest)."}, "G": {"energy, eV": 0.05, "form": "The guest is on a site of Mo, 0.01 Å from its centre. Empty site: Mo (5.6 Å from the guest)."}, "H": {"energy, eV": 0.04, "form": "The guest is on a site of Mo, 0.02 Å from its centre. Empty site: Mo (4.1 Å from the guest)."}, "I": {"energy, eV": 0.02, "form": "The guest is on a site of Mo, 0.03 Å from its centre. Empty site: Mo (3.0 Å from the guest)."}}, "hops": [{"from": "B", "to": "C", "in which": "an atom of Mo moves 2.9 Å", "top, eV": 2.45}, {"from": "C", "to": "D", "in which": "an atom of Mo moves 2.83 Å", "top, eV": 2.49}, {"from": "D", "to": "E", "in which": "an atom of Mo moves 2.9 Å", "top, eV": 2.47}, {"from": "E", "to": "F", "in which": "the guest moves 2.91 Å", "top, eV": 2.68}, {"from": "F", "to": "G", "in which": "an atom of Mo moves 2.83 Å", "top, eV": 2.47}, {"from": "G", "to": "H", "in which": "an atom of Mo moves 2.9 Å", "top, eV": 2.44}, {"from": "H", "to": "I", "in which": "an atom of Mo moves 2.9 Å", "top, eV": 2.45}, {"from": "I", "to": "E", "in which": "an atom of Mo moves 2.83 Å", "top, eV": 2.51}, {"from": "E", "to": "D", "in which": "an atom of Mo moves 2.9 Å", "top, eV": 2.47}, {"from": "D", "to": "C", "in which": "an atom of Mo moves 2.83 Å", "top, eV": 2.49}, {"from": "C", "to": "B", "in which": "an atom of Mo moves 2.9 Å", "top, eV": 2.45}]}, "run_times": ["r²SCAN relaxation of the perfect supercell, in our DFT code (144 atoms): 133 s on 16 vCPUs (AMD EPYC).", "r²SCAN single points at the full cutoff, on the fine mesh with a search for lower electronic states, and on the coarse mesh, in our DFT code, 9 runs (143 to 144 atoms): 691 to 1,843 s each on 32 vCPUs (AMD EPYC, Intel Xeon).", "single points in PBEsol, RPBE, optB86b-vdW, in our DFT code, 4 runs (143 to 144 atoms): 348 to 2,441 s each on 8 vCPUs (AMD EPYC, Intel Xeon).", "relaxations of a reference crystal or molecule in each functional, in our DFT code, 8 runs (1 to 12 atoms): 5 to 66 s each on 8 vCPUs (AMD EPYC, Intel Xeon).", "a search for forms and paths with the learned potential PET-OMat-S 1.0, which only proposes structures (143 atoms): 2,445 s on 8 vCPUs (AMD EPYC).", "a stretch of the search for the lowest path, which is many r²SCAN relaxations and elastic bands, in our DFT code, 7 runs (143 atoms): 5 to 3,832 s each on 16 vCPUs (AMD EPYC).", "r²SCAN single points at the full cutoff, on the fine mesh with a search for lower electronic states, and on the coarse mesh, in our DFT code (143 atoms): 1,770 s on 16 vCPUs (AMD EPYC).", "single points in HSE06, in our DFT code (143 atoms): 66 s on one H100.", "a search for single sites' forms with the learned potential PET-OMat-S 1.0, which only proposes structures, 2 runs (143 to 144 atoms): 67 to 343 s each on 4 vCPUs (AMD EPYC, Intel Xeon).", "r²SCAN relaxations of one site, in our DFT code, 2 runs (143 to 144 atoms): 390 to 1,645 s each on 8 vCPUs (AMD EPYC)."]}